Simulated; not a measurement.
{"film": "amorphous In–Ga–Zn oxide (In:Ga:Zn = 3:1:2)", "defect": "an oxygen vacancy", "method": "Plane-wave PAW DFT in VASP 6.6.1, with the potentials In_d, Ga_d_GW, Zn, O and H, at 450 eV, in a periodic amorphous cell of about 72 metal atoms, made self-consistent at the one k-point (¼, ¼, ¼). Each run begins with a rough one in PBEsol, which in a charged cell gives a BRMIX warning, as it starts from neutral atoms. Every run is a single point at a structure that r²SCAN relaxed in our DFT code, in a cell that a learned potential had quenched. A defect's structure is a minimum from a search about one site. It needn't be the lowest there, nor its charge the stable one. The cell has one defect for about 100 O, and a uniform background cancels any charge. Its O are matched to the perfect film's by the least movement, which also names any vacant site, and a distance from the defect is from the nearest of that site and its H. r²SCAN and LAK are meta-GGAs, and HSE06 is a screened hybrid. A shift is a core electron's binding energy, as XPS sees it, less its element's mean in the perfect cell. An initial-state shift has no hole, and is that of the depth of r²SCAN's 1s level, for the metals too. A shift with the hole comes from the cost in total energy of taking an electron from one atom's O 1s, In 3d, Ga 2p or Zn 2p shell and out of the cell, while the valence electrons relax, without spin, and the atoms and the other core electrons are held. That cost less the 1s level's depth is set against its mean over eight O, or two atoms of that metal, drawn at random from the perfect cell, and the difference is added to the initial-state shift. A defect's cell is aligned with the perfect one on the levels of the half of the atoms that lie furthest from the defect. The atoms described are any hydroxyl's O, the nearest metal to any H on metal and, where electrons are trapped, the nearby metal or pair of metals whose spheres gain most s electrons in r²SCAN. Beside an H, those must also match the metals that hold the electrons in our DFT code. If that leaves no O or no metal, the most changed one is added, which is that within 4 Å whose 1s level the defect moves most, up or down. In, Ga and Zn count as bonded to O within 2.65, 2.35 and 2.5 Å, and to H within 2.45, 2.2 and 2.25, and H to O within 1.3.", "film's_making": "The film is modelled by 7 cubic, periodic and stoichiometric cells of 168 atoms, with no surface and no hydrogen of their own. A learned potential cooled each from a melt, at 10 K/ps from 1,900 to 700 K, at no pressure. 1 more of this film's cells was dropped for beginning to crystallise. r²SCAN relaxed the cells to zero pressure, though a cube keeps a shear stress of about 1 GPa, and aged them: it put a vacancy (neutral, and +2) or a proton at each O, or a hydride beside each metal atom, relaxed, undid that and relaxed again, and kept any form that was over 0.04 eV lower with no O–O or metal–metal bond. A wider search can still find lower ones. A sputtered or ALD film isn't made so, and its structure may differ.", "known_errors": "An initial-state shift can have the wrong sign beside a defect: in our first 450 or so defects, r²SCAN's hole added 0.4 to 1.0 eV at a hydroxyl, and took 0.3 to 1.0 eV from a metal with trapped electrons, 0.2 ± 0.1 from a hydride's metal and 0.1 ± 0.2 from an O beside a vacancy. Beside a charged defect that was alone, with no free carriers, the shifts would be roughly 0.2 eV higher for each positive charge and lower for each negative one, which can be 100% of them, and that isn't added. The few drawn atoms leave the zero of the shifts with a hole unsure by about 0.04 eV, or 8% of a shift of 0.5 eV. In five defects' cells, a cutoff of 600 eV or four k-points moved r²SCAN's shifts by at most 0.01 eV, or 2% of their mean size. Between gases, such shifts were within about 5% of those of PySCF with all electrons, though each metal had only two or three gases. No larger cell was tried, and no second code has repeated a film.", "lab_check": "Against hydroxyls' measured O 1s shifts in eight crystalline hydroxides and oxyhydroxides, r²SCAN's were 14% (0.16 eV) off on average, mostly too small, which passes our bar of 25%. LAK's and HSE06's were 12% off. In amorphous InGaZnO₄, ZnGa₂O₄ and ZnAl₂O₄, seven separations of O 1s from a metal's line, less the same in that metal's own oxide, were 92% (0.23 eV) off in r²SCAN, which misses that bar, though the sources themselves scatter by 0.1 to 0.3 eV. The shifts of metal–metal bonds in GaSe and InSe had the right sign and were 33% too small, but are too few for a test. No shift at a vacancy or a hydride was checked.", "series": "XPS shifts: oxygen vacancies in amorphous In–Ga–Zn oxide (In:Ga:Zn = 3:1:2)", "cell": {"name": "cell 3, site 82", "atoms_with_no_defect": "In36 Ga12 Zn24 O96", "side_Å": 13.04, "film's_density_g/cm³": 6.19}, "charge": "0", "metals_about_the_vacant_site_in_the_perfect_film": "In3", "atoms_within_4_Å_of_the_defect_or_described_below,_by_their_numbers_in_this_cell,_xyz_in_Å": "the vacant site: 0.00 0.00 0.00; In 26: -0.68 -0.56 1.54; In 19: 1.37 -0.75 -0.85; In 18: -1.14 1.20 -1.30; O 124: -2.27 1.27 0.53; O 83: 0.49 0.25 -2.69; O 119: 0.15 -2.32 -1.89; O 76: -0.18 -2.96 0.93; O 158: 2.92 0.75 -0.83; O 75: 0.21 2.75 -1.47; O 85: 2.63 -1.60 0.73; O 96: -0.82 1.05 2.93; O 93: -2.38 -0.16 -2.43; O 100: 0.54 -1.52 3.14; Ga 42: -0.78 -3.40 -0.74; O 99: -2.33 -1.77 2.13; Zn 59: 1.58 -2.82 1.88; O 84: 2.64 0.76 2.64; In 28: 3.74 0.13 0.99; In 1: -0.83 -1.32 -3.54; Ga 40: 0.80 3.80 -0.06; In 35: -1.93 2.67 2.11", "atoms": [{"line": "O 1s of atom 124", "is": "the most changed O within 4 Å", "neighbours_(and_how_many_O_each_metal_has)": "In at 2.08 Å (6 O), In at 2.14 Å (5 O), In at 2.15 Å (5 O), In at 2.63 Å (5 O)", "from_the_defect_Å": 2.65, "in_the_perfect_film": "In at 2.05 Å (6 O), In at 2.11 Å (5 O), In at 2.20 Å (6 O)", "moved_from_there_Å": 0.13, "initial-state_shift_in_r²SCAN_eV": 0.31, "of_which_the_change_from_the_perfect_film_eV": 0.3, "shift_with_the_hole_eV": {"r²SCAN": -0.03, "LAK": -0.03, "HSE06": -0.01}}, {"line": "In 3d of atom 26", "is": "a metal with a share of the trapped electrons", "neighbours": "O at 2.13, 2.13, 2.22, 2.52 and 2.63 Å; nearest metal In at 3.15 Å", "from_the_defect_Å": 1.77, "in_the_perfect_film": "O at 2.03, 2.08, 2.10, 2.16 and 2.49 Å; nearest metal Zn at 3.25 Å", "moved_from_there_Å": 0.28, "s_electrons_gained_in_r²SCAN": 0.09, "initial-state_shift_in_r²SCAN_eV": 0.27, "of_which_the_change_from_the_perfect_film_eV": 0.42, "shift_with_the_hole_eV": {"r²SCAN": -0.39, "LAK": -0.39, "HSE06": -0.42}}, {"line": "In 3d of atom 19", "is": "a metal with a share of the trapped electrons", "neighbours": "O at 2.15, 2.20, 2.24, 2.25 and 2.27 Å; nearest metal In at 3.13 Å", "from_the_defect_Å": 1.78, "in_the_perfect_film": "O at 2.05, 2.13, 2.16, 2.20, 2.23 and 2.23 Å; nearest metal In at 3.12 Å", "moved_from_there_Å": 0.29, "s_electrons_gained_in_r²SCAN": 0.06, "initial-state_shift_in_r²SCAN_eV": 0.46, "of_which_the_change_from_the_perfect_film_eV": 0.68, "shift_with_the_hole_eV": {"r²SCAN": -0.08, "LAK": -0.08, "HSE06": -0.1}}], "other_atoms_within_4_Å": {"columns": "the atom (and its neighbours), its distance from the defect in Å, its initial-state shift in r²SCAN, and the change in that from the perfect film, in eV", "rows": ["In 18 (5 O, was 6 O) 2.10 0.59 0.54", "O 83 (In3Ga) 2.75 0.54 0.23", "O 119 (In3Ga) 2.99 0.59 0.02", "O 76 (In2GaZn) 3.11 0.00 -0.10", "O 158 (In2Ga) 3.12 -0.15 0.03", "O 75 (In2Ga) 3.13 0.12 0.07", "O 85 (In3Zn) 3.17 -0.07 0.01", "O 96 (In2Zn) 3.22 -0.31 -0.04", "O 93 (In4) 3.40 0.37 0.03", "O 100 (In3Zn) 3.53 -0.16 -0.09", "Ga 42 (4 O) 3.56 -0.10 -0.05", "O 99 (In3, was In4) 3.62 -0.17 -0.20", "Zn 59 (5 O) 3.74 -0.49 -0.06", "O 84 (In3) 3.81 -0.42 0.02", "In 28 (5 O) 3.87 -0.31 -0.01", "In 1 (6 O) 3.87 0.05 0.02", "Ga 40 (4 O) 3.88 -0.07 -0.01", "In 35 (5 O) 3.92 0.27 0.07"]}, "initial-state_shifts_in_r²SCAN_of_the_cell's_95_O": {"mean_change_from_the_perfect_film_of_the_12_within_4_Å_eV": 0.02, "greatest_eV": {"here": 0.95, "at_the_same_sites_in_the_perfect_film": 0.95}, "number_over_+0.8_eV": {"here": 1, "at_the_same_sites_in_the_perfect_film": 2}}, "mean_seconds_for_one_hole_on_16_vCPUs,_with_the_last_two_starting_from_r²SCAN's_orbitals": {"the start in PBEsol": 236, "r²SCAN": 406, "LAK": 612, "HSE06": 2646}, "run_times": ["r²SCAN ground state, with core levels and field gradients, in VASP, 2 runs (167 to 168 atoms): 465 to 530 s each on 16 vCPUs (Intel Xeon).", "single points with a core hole in r²SCAN, then LAK, then HSE06, in VASP, 3 runs (167 atoms): 3,516 to 4,279 s each on 16 vCPUs (AMD EPYC, Intel Xeon).", "LAK ground state, with core levels and field gradients, in VASP (167 atoms): 811 s on 16 vCPUs (Intel Xeon).", "HSE06 ground state, with core levels and field gradients, in VASP (167 atoms): 3,181 s on 16 vCPUs (AMD EPYC)."]}